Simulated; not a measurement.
{"title": "Dissociative adsorption, on bare Si(100), with buckled dimers (p(2×2)): BCl₃ dissociates at its bond to Cl", "sort": "dissociative adsorption", "process": "Steps of this sort occur in chemical vapour and atomic layer deposition. These molecules and this surface are one of many combinations that were calculated for comparison, and need not be a working process.", "equation": "BCl₃ → BCl₂* + Cl*", "notation": "A star marks what is bound to the surface.", "surface": "bare Si(100), with buckled dimers (p(2×2))", "molecules": ["BCl₃, boron trichloride"], "series": [{"series": "on several surfaces: BCl₃ dissociates at its bond to Cl", "what_changes": "the surface", "here": "bare Si(100), with buckled dimers (p(2×2))"}, {"series": "on bare Si(100), with buckled dimers (p(2×2)): MCl₃ dissociates at its bond to Cl", "what_changes": "the central atom M", "here": "B"}], "method": {"slab": "The slab was cut from the bulk crystal, with 7 atomic layers and an H-capped back. The lowest 2 layers and their H are held. The cell has r²SCAN+rVV10's own lattice constants. The p(2×2) buckling stands in for the real face's closely related c(4×2). For this record DFT relaxed all but the 32 held atoms of the slab's 72 (Si₅₆H₁₆), in a periodic cell of 10.87 by 10.87 Å at 90° (1.18 nm²) that is 25 Å high. Any DFT that went into making the slab beforehand, as for its lattice constants, was done in our DFT code, another plane-wave PAW code.", "dft": "Plane-wave PAW DFT in VASP 6.6.1, with a cutoff of 500 eV, a 2×2 mesh of k-points shifted from Γ by 0.5 and 0.5 of a step, Gaussian smearing of 0.01 eV and a dipole correction. Each gas is one molecule in a box, at the same cutoff. The PAW datasets are VASP's B_GW, Cl_h, H_GW and Si, whose projectors are applied in real space on slabs. Structures were converged on r²SCAN+rVV10's own forces, to 0.03 eV/Å unless a doubt says otherwise, by our optimiser, in which a learned potential only chooses the next point. Each energy is then a single point from a fresh start, with its total moment held at a whole number. Where a closed shell on a slab had orbitals that polarise easily, or a narrow gap, a start with opposed moments was tried too, and a triplet if that won, if the gap was narrow or, in r²SCAN+rVV10, if one atom had filled and empty levels close together. A molecule with a small gap was tried at other total moments. Other methods began from r²SCAN+rVV10's moments, and on a slab kept an open shell's total. The lowest state is given, and that search can miss a lower one. The values in HSE06-D3(BJ), rev-vdW-DF2 and RPBE are such single points on r²SCAN+rVV10's structures, and not those methods' own minima or saddles. RPBE has no dispersion term, so can put a state that dispersion binds, as it does a large adsorbed molecule, far too high. Short launches in RPBE start each run, seed its spins, and print the charges of r²SCAN+rVV10's orbitals, which they then hold still. Their energies and forces, of which VASP can warn, aren't used.", "search": "Paths were searched with the potential PET-MAD (PET-MAD-S 1.6, learned from r²SCAN without spin), with D3(BJ) added. From 8 choices of reacting atoms it relaxed 230 poses with the bonds half made, tried to climb from 24 of them to saddles, and drove the bonds from 20 other starts, and found 12 paths, repeats included. The choices were of these sorts: with the molecule's B brought to a Si atom bonded to three Si, and its Cl to a Si atom bonded to three Si, across the bond between those; with the molecule's B brought to a Si atom bonded to three Si, and its Cl to a Si atom bonded to three Si. A second learned potential made 132 further searches for saddles and relaxed 200 poses of the adsorbed gas. One of the lowest paths was then tried in DFT. A lower path, or another reaction altogether, may exist. Any barrier between the gas and the path's start wasn't searched for in DFT.", "zero_point_terms": "They are harmonic, from the vibrations of 11 atoms at and around the reacting bonds, with all the others held. Each is for r²SCAN+rVV10's own states, and needn't suit a method whose value is between others. DFT's are from central differences of 0.03 Å, which soften the turning of an X–H, so that a free H₂'s or HF's reads up to about 200i cm⁻¹. "}, "known_errors": ["This sort of step missed our check against measurements. Against 2 measured activation energies of water's and methanol's sticking on Si(001), with zero-point terms added, r²SCAN+rVV10 was off by 0.45 eV on average (123% of their mean size), and too low in each. On the same structures the error was 0.27 eV (74%) in HSE06-D3(BJ), 0.33 eV (92%) in rev-vdW-DF2, 0.15 eV (40%) in RPBE. An apparent activation energy of sticking is only a rough measure of the saddle's energy from the gas. No precursor was checked. These checks, and any counts of repeated searches, are from calculations in our DFT code, another code. On our DFT code's structures for 81 cases, VASP's barriers and energies differed from that code's by a mean 0.016 eV in r²SCAN+rVV10 (1.4% of their mean size), by 0.009 eV or less in HSE06-D3(BJ) and RPBE (under 1%), and by 0.031 eV in rev-vdW-DF2 (3%). In the 38 quickest of 64 cases that were repeated whole, r²SCAN+rVV10's values differed by a median 0.013 eV (1%). But three of those searches ended with another path or site, and had values up to fourfold, or 1.5 eV, apart.", "In 97 random steps of this kind, searched with one potential, a second search with twice the tries found a path more than 0.1 eV lower, or one with no barrier, in 16, where barriers averaged 0.9 eV. Three slower ones hadn't ended, and neither search can find a mechanism that wasn't among its routes.", "In our DFT code, a finer k-mesh moved barriers and reaction energies by under 0.01 eV on average (under 1%), and by 0.17 eV at most.", "Energies are electronic ones, extrapolated to no smearing, with no zero-point, thermal or entropy terms and no spin–orbit coupling. They hold for this slab and coverage, and the slab's size wasn't varied for this case."], "reacting_bonds": {"site_and_mechanism": "with the molecule's B brought to a Si atom bonded to three Si, and its Cl to a Si atom bonded to three Si", "bonds_to_form": ["B73–Si50", "Cl75–Si49"], "bonds_to_break": ["B73–Cl75"]}, "outcome": "No barrier was found along this path. DFT followed it downhill to the reacted state. It starts 0.32 eV below the reactants apart, with the gas's nearest atom 3.7 Å from one of the surface's.", "values": [{"quantity": "barrier from the path's start to its end", "definition": "No saddle was found, in r²SCAN+rVV10. The other methods didn't test that.", "eV": {"r²SCAN+rVV10": 0.0}}, {"quantity": "reaction energy", "definition": "The energy of the path's end less that of the reactants apart. It's negative where the step releases energy. The product is the minimum in which this path ends, and may not be the lowest.", "eV": {"r²SCAN+rVV10": -2.13, "HSE06-D3(BJ)": -2.16, "rev-vdW-DF2": -1.97, "RPBE": -1.3}, "agreement": "The slab's 3 methods with dispersion agree on the sign, and span 0.19 eV, or 9% of r²SCAN+rVV10's value. RPBE, without dispersion, has the same sign as r²SCAN+rVV10.", "zero_point_term_to_add_eV": {"r²SCAN+rVV10": 0.03}}, {"quantity": "reaction energy to the lowest product found", "definition": "The same equation's energy, to the lowest product of a separate search over sites and conformers, which a learned potential proposed and DFT relaxed. No path to that product was calculated. This case's series take this value. Its route or site, before it relaxed: with the molecule's B brought to a Si atom bonded to three Si, and its Cl to a Si atom bonded to three Si, across the bond between those. In it Si50 is bonded to B73, Si42, Si41 and Si53; Si53 is bonded to Cl74, Si44, Si45 and Si50; B73 is bonded to Cl75, Cl76 and Si50; Cl74 is bonded to Si53.", "eV": {"r²SCAN+rVV10": -2.4, "HSE06-D3(BJ)": -2.45, "rev-vdW-DF2": -2.2, "RPBE": -1.57}, "agreement": "The slab's 3 methods with dispersion agree on the sign, and span 0.25 eV, or 10% of r²SCAN+rVV10's value. RPBE, without dispersion, has the same sign as r²SCAN+rVV10."}], "notes": ["HSE06-D3(BJ)'s exact exchange is on VASP's coarser grid (PRECFOCK = Fast). "], "states": {"about": "All of these are r²SCAN+rVV10's, unless a key names another method. An atom's number is its place in the cell, and a bonded neighbour is any atom within about 1.3 times the sum of the covalent radii, which at a saddle can be a mere contact. Energies count from the surface before the step, with any arriving gas far away. A slab's gap and edges are those of the whole thin slab at its k-points, surface states and underside included, so they aren't the material's own. Those points omit Γ, so they can overstate even the slab's gap, and serve only to compare states. Where a molecule has no bound empty level, its LUMO is a state of its box. The dipole is the whole cell's, and is positive where its positive end is on top. Bader's charges are left out where their basins were doubtful, and on a slab with covalent bonds between like atoms, where their signs can mislead. Hirshfeld's are on another scale, and are usually several times smaller. ", "in_order": [{"state": "the surface before the step", "is": "a minimum", "bonded_neighbours_Å": {"Si49": "Si48 2.33, Si41 2.33, Si52 2.34", "Si50": "Si53 2.34, Si42 2.38, Si41 2.38"}, "hirshfeld_charges_e": {"Si49": 0.1, "Si50": -0.08}, "gap_eV": {"r²SCAN+rVV10": 0.44, "HSE06-D3(BJ)": 0.8}, "band_edges_from_the_vacuum_eV": {"r²SCAN+rVV10": {"highest_filled": -5.35, "lowest_empty": -4.91}, "HSE06-D3(BJ)": {"highest_filled": -5.51, "lowest_empty": -4.71}}, "dipole_e_Å": -0.23}, {"state": "the arriving gas", "is": "a molecule of BCl₃", "lengths_Å": {"B73–Cl75": 1.74}, "bonded_neighbours_Å": {"B73": "Cl74 1.74, Cl75 1.74, Cl76 1.74", "Cl75": "B73 1.74"}, "hirshfeld_charges_e": {"B73": 0.16, "Cl75": -0.05}, "homo_lumo_gap_eV": {"r²SCAN+rVV10": 5.67, "HSE06-D3(BJ)": 6.54}}, {"state": "the path's start", "is": "no minimum, but the point from which DFT's free relaxation began, as the potential's search placed it", "energy_eV": -0.32, "lengths_Å": {"B73–Si50": 3.66, "Cl75–Si49": 4.02, "B73–Cl75": 1.74}}, {"state": "the path's end", "is": "a minimum", "energy_eV": -2.13, "lengths_Å": {"B73–Si50": 2.01, "Cl75–Si49": 2.09, "B73–Cl75": 3.74}, "bonded_neighbours_Å": {"Si49": "Cl75 2.09, Si41 2.36, Si48 2.36, Si52 2.44", "Si50": "B73 2.01, Si42 2.35, Si41 2.36, Si53 2.38", "B73": "Cl74 1.74, Cl76 1.75, Si50 2.01", "Cl75": "Si49 2.09"}, "hirshfeld_charges_e": {"Si49": 0.08, "Si50": 0.01, "B73": 0.07, "Cl75": -0.12}, "gap_eV": {"r²SCAN+rVV10": 0.42, "HSE06-D3(BJ)": 0.72}, "dipole_e_Å": -0.31}]}, "structures": {"about": "Positions in Å of the reacting groups and the atoms that hold them, with the vacuum along +z. The slab is periodic in its plane, so two bonded atoms may be printed a cell apart. The minima and saddles are r²SCAN+rVV10's.", "the path's start": "Si41 4.22 6.80 13.78; Si42 6.80 9.37 13.76; Si48 1.37 3.94 13.76; Si49 3.43 4.74 14.52; Si50 5.89 7.72 15.21; Si52 5.00 3.15 15.23; Si53 7.46 6.13 14.50; B73 4.30 7.59 18.50; Cl74 5.58 8.32 19.42; Cl75 4.27 5.86 18.28; Cl76 3.01 8.56 17.87", "the path's end": "Si41 4.11 6.71 13.71; Si42 6.82 9.45 13.69; Si48 1.42 3.96 13.76; Si49 3.25 4.89 14.93; Si50 5.92 7.64 14.90; Si52 4.96 3.16 15.23; Si53 7.56 5.97 14.50; B73 5.47 8.08 16.80; Cl74 6.10 7.15 18.13; Cl75 2.66 5.61 16.80; Cl76 4.41 9.44 17.10"}, "run_times": ["search for the step's paths with the learned potential PET-MAD and D3(BJ) (76 atoms): 2,149 s on 16 vCPUs (AMD EPYC).", "first guesses at the step's saddles with the learned potential PET-MAD and D3(BJ) (76 atoms): 213 s on 16 vCPUs (AMD EPYC).", "searches for saddles and their ends with a learned potential, and not DFT, 3 runs (76 atoms): 18 to 231 s each on one shared H100.", "turning groups about their bonds, with no energies: 2 s on 4 vCPUs (AMD EPYC).", "relaxations with a learned potential, and not DFT, 2 runs (76 atoms): 21 to 23 s each on one shared H100.", "checks of the proposed structures with the learned potential PET-MAD and D3(BJ), 2 runs (76 atoms): 23 to 74 s each on 8 vCPUs (AMD EPYC, Intel Xeon).", "r²SCAN+rVV10 relaxation in VASP, with the learned potential PET-MAD choosing the steps, 7 runs (72 to 76 atoms): 494 to 2,394 s each on 32 vCPUs (AMD EPYC, Intel Xeon).", "r²SCAN+rVV10 single point in VASP, after a rough start in RPBE, 9 runs (72 to 76 atoms): 655 to 1,446 s each on 32 vCPUs (AMD EPYC, Intel Xeon).", "r²SCAN+rVV10 relaxation of a molecule in VASP, with the learned potential PET-MAD choosing the steps (4 atoms): 182 s on 8 vCPUs (AMD EPYC).", "r²SCAN+rVV10 single point of a molecule in VASP, after a rough start in RPBE (4 atoms): 108 s on 8 vCPUs (AMD EPYC).", "r²SCAN+rVV10 search for saddles and their ends in VASP, with the learned potential PET-MAD choosing the steps (76 atoms): 1,546 s on 32 vCPUs (Intel Xeon).", "search for the lowest product with the learned potential PET-MAD and D3(BJ) (76 atoms): 261 s on 16 vCPUs (AMD EPYC).", "rev-vdW-DF2 single point in VASP, after a rough start in RPBE, 3 runs (72 to 76 atoms): 1,055 to 1,322 s each on 16 vCPUs (AMD EPYC, Intel Xeon).", "RPBE single point in VASP, after a rough start in RPBE, 3 runs (72 to 76 atoms): 384 to 1,081 s each on 16 vCPUs (AMD EPYC, Intel Xeon).", "HSE06-D3(BJ) single point in VASP, after a rough start in RPBE, 3 runs (72 to 76 atoms): 855 to 2,874 s each on 32 vCPUs (AMD EPYC).", "rev-vdW-DF2 single point of a molecule in VASP, after a rough start in RPBE (4 atoms): 46 s on 8 vCPUs (Intel Xeon).", "RPBE single point of a molecule in VASP, after a rough start in RPBE (4 atoms): 14 s on 8 vCPUs (Intel Xeon).", "HSE06-D3(BJ) single point of a molecule in VASP, after a rough start in RPBE (4 atoms): 34 s on 8 vCPUs (AMD EPYC).", "r²SCAN+rVV10 force constants by finite differences in VASP, 2 runs (72 to 76 atoms): 3,408 to 4,949 s each on 32 vCPUs (AMD EPYC).", "r²SCAN+rVV10 force constants by finite differences in VASP (4 atoms): 737 s on 8 vCPUs (AMD EPYC)."]}